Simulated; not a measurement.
{"formula": "Y2ZnS4", "space_group": "Pnma", "property": "point defect", "of": {"defect": "Y on Zn's site"}, "method": {"name": "DD-RSH-CAM supercell at one k-point, with the atoms held where r²SCAN left them after a search in PBEsol, and corrected for its size", "program": "VASP 6.6.1, with our DFT code for the band gap and the permittivities, and pydefect 0.10.1 for the correction", "known_error": "This sort of defect wasn't checked systematically, but donors' levels deeper than 0.1 eV were 0.4 eV from measured ones on average, and anion vacancies' 0.2 eV."}, "notes": ["Charges from +1 to −1 were calculated, in a supercell of 56 atoms whose images lie 10.1 Å apart. There, at one mean-value k-point, away from Γ, VASP relaxed eleven defect structures with PBEsol, and then, with r²SCAN, the best at each charge that the defect held. A relaxation stops, often at its first step in the second functional, once it is predicted to gain under 4 meV more in the first or 8 meV in the second, and that gain is counted. One that runs out of steps may have up to 50 meV left. The size correction (after Kumagai and Oba) uses a static permittivity of 11.8 to 14.0 by axis.", "This Y has its usual valence at a charge of +1, so at −1 the last electrons may be trapped on the host's atoms beside it. Only the nearest neighbours are listed, so longer bonds may be left out.", "The remaining notes are on the crystal's structure and ground state.", "The gap in r²SCAN is typically 20 to 30% too narrow, by our tests."], "caution": "Some of these results are doubtful; see the notes after them.", "structure": {"cell": {"a": 13.518, "b": 7.892, "c": 6.306}, "sites": [["Y", "4a", 0, 0, 0], ["Y", "4c", 0.2336, 0.25, 0.4947], ["Zn", "4c", 0.4081, 0.25, 0.912], ["S", "4c", 0.0687, 0.25, 0.7414], ["S", "4c", 0.4096, 0.25, 0.2738], ["S", "8d", 0.1679, 0.5158, 0.2463]], "relaxed_in": "r²SCAN", "starting_structure": "a calculated one from the Materials Project"}, "values": {"host_band_gap_eV": 3.97, "stable_charges": null, "transition_levels": [{"charges": "+1/-1", "above_valence_band_eV": null, "below_conduction_band_eV": null}]}, "ground_state": {"method": "r²SCAN", "program": "our DFT code", "energy_above_hull_meV_per_atom": 17, "magnetic_order": "none"}, "notes_on_the_results": {"notes": ["VASP then ran DD-RSH-CAM on two of the defect's structures and on the perfect cell, with the atoms held. Those are the states that were stable in r²SCAN or might become so, and the hybrid hasn't tested any other charge. The valence-band top is the perfect cell's highest level, moved by r²SCAN's step from its k-point to the true top, and the gap of 4.0 eV is DD-RSH-CAM's by our DFT code. DD-RSH-CAM's share of exact exchange falls from 100% at short range to 18% at long range, which is the inverse of the crystal's electronic permittivity, and is half way between at 0.4 Å.", "The study in r²SCAN has these doubts. At a charge of −1, but for the move of the conduction-band bottom to HSE06's, electrons are bound hardly more deeply than in the perfect crystal, if at all, and may lie on the host. So that charge isn't counted. Whether a charge more negative than 0 is stable isn't known, since that turns on an energy that this method can't give. The hybrid ran only on its structures, so a level beside a charge of −1 isn't settled here either.", "As the Fermi level rises through the gap, the defect's charge seems to go from +1 to −1. (+1/−1) isn't settled: at a charge of 0, the search for a trapped electron found only one that has at most a quarter of its orbital on any one atom, and whose depth this method can't give. Such a carrier can still be a small polaron that one atom shares with its neighbours. By r²SCAN or r²SCAN+rVV10, with the self-interaction taken out, most that we examined had over two thirds of their orbital on seven atoms. Whatever that state's energy, the charges +1 and −1 cross 3.81 eV above the valence-band top and 0.16 eV below the conduction-band bottom, so the donor level is at least that deep. The charge of −1 may not be stable at all, since the state at a charge of 0 may lie lower.", "Counting from the valence-band top, the study from r²SCAN's energies, in HSE06's gap of 3.4 eV, has (+1/−1) unsettled at 3.28 eV. Not all of that study's levels are settled.", "At a charge of +1, it has 4 S at 2.51 to 2.58 Å, where Zn had 4 S at 2.28 to 2.38 Å. At a charge of −1, it has 4 S at 2.56 to 2.63 Å, where Zn had 4 S at 2.28 to 2.38 Å.", "The remaining notes are on the crystal's structure and ground state.", "Learned potentials relaxed some other structures of this formula and put them higher, and DFT didn't calculate them, so one may still be lower."]}, "run_times": {"this_property": ["Our DFT code, r²SCAN DFPT permittivity and Born charges with their ground state (28 atoms, 24 k-points, further k-points of its own for the field's response): 3.4 min on 16 vCPUs (AMD EPYC).", "Our DFT code, RPA@r²SCAN dielectric matrix at one q-point with its ground state (28 atoms, 2 k-points, 2,806 empty bands, 100 eV screening cutoff): 2.6 min on 16 vCPUs (AMD EPYC).", "Our DFT code, DD-RSH-CAM single point (28 atoms, 18 k-points): 2.6 min on 32 vCPUs (Intel Xeon).", "Our DFT code, r²SCAN single point (28 atoms, 18 k-points): 12 s on 4 vCPUs (AMD EPYC 9R45).", "Our DFT code, HSE06 single point (28 atoms, 18 k-points): 1.9 min on 32 vCPUs (AMD EPYC).", "Our DFT code, r²SCAN single point with band energies (28 atoms, 32 k-points, bands at 4 k-points): 35 s on 4 vCPUs (Intel Xeon 6975P-C).", "Our DFT code, r²SCAN DFPT Γ-point phonons, permittivity and Born charges with their ground state (28 atoms, 24 k-points, further k-points of its own for the field's response): 6.5 min on 16 vCPUs (AMD EPYC).", "pydefect, finite-size charge corrections, 20 runs: 2 to 4 s each on 4 vCPUs, summing to 49 s.", "Its runs, timed or not, include those on the perfect crystal, and the semilocal search for the defect's structures."]}}